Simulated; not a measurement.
{"formula": "YAgSn2Se4", "space_group": "P2/m", "property": "surface energy and band edges", "of": {"face": "(1 0 0)", "termination": "half a plane of YSn, with 2 Se at 1.65 Å beneath it as cut"}, "method": {"name": "r²SCAN+rVV10 on a slab, with HSE06 for the band edges that are marked so", "program": "dft", "known_error": "In our tests on ten faces, ionisation energies were on average 0.4 eV off in HSE06 and 0.8 in r²SCAN, and up to 1.1 and 1.7 too low (MgO), and seven faces' affinities 0.3 and 0.4 eV off on average, and up to 0.9 and 1.2; the surface energy is untested."}, "notes": ["The cut leaves half of one plane on each side, and a face that ends in a whole plane can have very different values.", "The cut breaks 9.9 Sn–Se (2.97 to 3.00 Å) and 9.9 Y–Se (2.87 to 2.88 Å) bonds per nm², for the two new faces together.", "The slab is bare and stoichiometric. A learned potential (PET-OMat) chose its cut and starting positions, from which r²SCAN+rVV10 relaxed it, with its middle held. A reconstruction may have been missed.", "The values leave out spin–orbit coupling.", "The remaining notes are on the crystal's structure and ground state.", "r²SCAN+rVV10 puts Cu's and Ag's filled d levels too high, so such a compound's gap is typically 0.6 to 1.1 eV too narrow, and can close."], "caution": "Some of these results are doubtful; see the notes after them.", "values": {"surface_energy_J_per_m2": 0.47, "ionisation_energy_eV": 4.13, "electron_affinity_eV": 3.49, "ionisation_energy_hse06_eV": 4.27, "electron_affinity_hse06_eV": 3.34, "gap_at_face_eV": 0.64, "tensile_surface_stress_averaged_over_directions_N_per_m": -0.2, "outer_atoms_move_out_from_slab_middle_A": {"Y": -2.01, "Sn": 0.39}}, "structure": {"cell": {"a": 7.089, "b": 4.146, "c": 7.337, "beta": 109.34}, "sites": [["Ag", "1a", 0, 0, 0], ["Y", "1e", 0.5, 0.5, 0], ["Sn", "1f", 0, 0.5, 0.5], ["Sn", "1g", 0.5, 0, 0.5], ["Se", "2m", 0.259, 0, 0.7625], ["Se", "2n", 0.2474, 0.5, 0.2353]], "relaxed_in": "r²SCAN+rVV10", "starting_structure": "a calculated one from the Alexandria database", "slab": {"atoms": 48, "thickness_A": 20.1, "surface_cell": {"a": 7.34, "b": 8.29, "gamma": 90.0}}}, "ground_state": {"method": "r²SCAN+rVV10", "program": "dft", "energy_above_hull_meV_per_atom": 87, "magnetic_order": "none"}, "notes_on_the_results": {"notes": ["Relaxing forms new Y–Se bonds of 2.83 Å in place of severed ones.", "It moves Ag atoms by up to 2.5 Å, so the values are of a face that has rearranged, and may no longer end as it was cut.", "Another cut of this face gives 0.38 J/m²."]}, "run_times": {"this_property": ["The learned potential PET-OMat, first guess at the structure, which DFT may not use (8 atoms): 10 s on 4 vCPUs (AMD EPYC).", "The learned potential PET-OMat, screening and relaxations of candidate slabs, 3 runs (at most 128 atoms): from 49 s (1 face) to 4.9 min (14 faces) on 16 vCPUs (AMD EPYC), summing to 6.9 min.", "r²SCAN+rVV10 relaxation in a fixed cell, 8 runs (cell with vacuum): from 40 s (32 atoms, 9 k-points, 5 steps) to 2.1 min (64 atoms, 9 k-points, 7 steps) on 16 vCPUs, summing to 11 min.", "r²SCAN+rVV10 single point, 15 runs: from 9 s (16 atoms, 96 k-points) to 1.9 min (48 atoms, 16 k-points, cell with vacuum) on 16 vCPUs, summing to 10 min.", "r²SCAN+rVV10 single point with band energies, 4 runs (16 k-points, bands at 16 k-points, cell with vacuum): from 68 s (48 atoms) to 2.5 min (64 atoms) on 16 vCPUs, summing to 7.6 min.", "r²SCAN+rVV10 single point with band energies, 2 runs (8 atoms, bands at 1 k-point): 8 s (80 k-points) and 9 s (96 k-points) on 4 vCPUs (Intel Xeon).", "HSE06 single point with band energies (8 atoms, 80 k-points, bands at 3 k-points): 38 s on 16 vCPUs (Intel Xeon).", "HSE06 single point, 5 runs: from 17 s (8 atoms, 80 k-points) to 2.9 min (32 atoms, 6 k-points, cell with vacuum) on 16 vCPUs, summing to 9.9 min.", "Together these used 12 vCPU-hours.", "These runs were for 4 cuts of its faces together."]}}